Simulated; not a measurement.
{"material": "amorphous SiO₂/largely crystalline HfO₂ with an oxide layer of 50% La and 50% Na, at 10.9×10¹⁴ cations/cm²", "family": "thinner and thicker dipole layers between amorphous silica and largely crystalline hafnia", "design": {"dopant": "Na", "codopant": "La", "share": 50, "cations": 12}, "added_cations_1e14_per_cm2": {"La": 5.44, "Na": 5.44}, "method": "Learned potentials made this structure. NEP89 quenched the two films, and PET-MAD relaxed them, and then, with every mass set to 25 u, melted the middle of the stack at 5000 K, held it at 3200 K for 4.5 ps, cooled it to 1400 K in 9 ps and then to 100 K, and relaxed it. r²SCAN at 500 eV (PAW, Γ point, dipole correction) then relaxed it for up to 12 steps, towards 0.12 eV/Å. Atoms tagged 0 stayed where the potentials put them, and those tagged 2 moved as one body. The undoped stacks' and crystalline oxides' values were calculated beforehand in the DFT code, with the same PAW files. A threshold shift is the vacuum step of a blank, which is the same stack with a layer of HfO₂, less this stack's. The blank's layer has as many cations as this one. What HSE06 adds to the blank is taken from a blank with eight. No cell was tested for whether bonds still join the silica to the hafnia.", "check_against_measurements": "At this dose the method failed its check. With La, Al and Y, mean shifts from the blank were 0.37 V off, where predicting no shift gives 0.29, though the three came out in the measured order. From the stack with no layer, which wasn't the check's zero, they were 0.20 V off. The measured values were interpolated or scaled from other doses, and the other elements and quantities are unchecked at this one. Measured with La alone, in other stacks: −55 mV for each 10¹⁴/cm² (Suarez-Segovia et al., IEEE Electron Device Letters), and −0.35 V from a cap of unknown dose (Sato et al., VLSI Symposium 2008). No measured shift was compared for Na.", "limits": "There is no silicon channel, gate metal or fixed charge, and the layer was put at the interface by hand. The potentials have no explicit long-range electrostatics. PET-MAD's energies favour large dipoles more than r²SCAN's do, so it probably exaggerates differences between layers. The slab's free faces can set its gap. The melt's height is fixed by an assumed volume for each oxide, which the added thickness mostly repeats.", "note": "This is one small glass. Its step scatters from glass to glass by 0.6 to 1.2 V, depending on the layer, so only the mean of many is a prediction. A state's shares are as the DFT code divides it among the atoms, and another division would give other shares.", "zero_of_the_shifts": "The blank only adds HfO₂ to HfO₂, which should shift nothing, yet its vacuum step lies 0.41 ± 0.05 V from that of the stack with no layer, for an unknown cause. So the zero of these shifts is unsure by about that much, and those from the blank were mostly more negative than the measured ones.", "threshold_shift_of_all_cells_V": {"mean": -1.613, "standard_error": 0.081, "cells": 126, "mean_from_the_stack_with_no_layer": -1.198}, "r2SCAN": {"vacuum_step_hafnia_less_silica_eV": -0.024, "slab_gap_eV": 3.862, "highest_filled_state_shares": {"O": 0.93, "Si": 0.0, "Hf": 0.03, "La": 0.01, "Na": 0.02}, "lowest_empty_state_shares": {"O": 0.59, "Si": 0.16, "Hf": 0.01, "La": 0.13, "Na": 0.11}, "threshold_shift_V": -1.805, "largest_force_left_eV_per_angstrom": 0.241, "dopants": {"La": {"effective_coordination_number": 5.31, "oxygen_bond_angstrom": 2.416, "share_of_its_oxygens_on_Si": 0.64, "share_of_its_oxygens_on_Hf": 0.32}, "Na": {"effective_coordination_number": 4.07, "oxygen_bond_angstrom": 2.347, "share_of_its_oxygens_on_Si": 0.63, "share_of_its_oxygens_on_Hf": 0.47}}, "Si_O_Si_bridges": 40, "oxygens_on_one_Si": 16, "O_O_bonds": 0}, "structure_from_the_learned_potentials": {"cell_angstrom": [10.5, 10.5, 30.0], "elements": "O Si O O O O Si O O O Si O O O Si O O Si O Si O Si O O O Si O Si Si O Si Si O O O O Si O O O O O Si O O O O O Si Si Si Si O O O O O O O O Si O O Si Si Si O O Si O Si O O Hf O Hf Hf Hf Hf O Hf O Hf Hf O O Hf O Hf O Hf O Hf O O Hf O O O Hf O Hf O O O O O O O O O O Hf O O O O O O O O O O O Hf Hf Hf O Hf O O Hf O O O O Hf O Hf O Hf O O O O La O La O O La Na Na Na O Na O O O Na O O La O Na La La O", "tags": "010100001001101001000101011101000010001111011110110101011011111010010011112211221221121212112222111112212221122121222111122212211112121112222121111111111111111111111111", "positions_angstrom": [[2.121, 7.28, 5.215], [7.354, 9.274, 9.485], [10.264, 1.556, 7.95], [9.505, 4.644, 19.159], [2.691, 8.242, 7.704], [8.355, 8.876, 6.769], [4.831, 10.38, 6.098], [0.05, 10.174, 5.989], [5.668, 8.264, 13.048], [6.27, 8.581, 8.337], [0.687, 0.964, 6.726], [3.85, 9.455, 11.645], [1.321, 2.545, 9.992], [10.127, 7.461, 5.586], [4.714, 7.632, 14.254], [0.096, 8.623, 8.002], [5.405, 4.219, 6.364], [4.832, 5.704, 10.16], [1.073, 3.748, 7.554], [0.381, 2.865, 8.709], [3.674, 9.359, 5.52], [8.662, 1.476, 10.019], [3.021, 3.514, 5.692], [9.352, 5.923, 10.454], [0.8, 4.905, 5.231], [7.196, 7.152, 16.065], [7.404, 6.414, 17.47], [7.764, 10.313, 15.769], [0.868, 6.426, 5.798], [5.859, 4.833, 11.05], [1.425, 3.586, 5.979], [3.498, 0.993, 8.321], [4.831, 1.484, 5.624], [4.603, 10.494, 7.691], [7.915, 0.292, 9.139], [6.742, 6.724, 6.607], [9.913, 8.779, 6.539], [4.023, 2.496, 7.923], [3.505, 0.846, 9.903], [1.592, 4.785, 13.132], [6.436, 9.461, 10.838], [7.693, 2.01, 11.166], [6.857, 8.356, 6.851], [3.354, 5.321, 10.684], [5.668, 7.188, 15.512], [9.332, 3.003, 9.474], [4.933, 7.31, 10.603], [1.055, 6.288, 7.417], [0.445, 3.781, 13.639], [8.042, 4.664, 14.58], [1.317, 7.613, 8.307], [9.851, 7.432, 10.604], [0.813, 2.128, 5.576], [8.658, 8.384, 9.929], [2.126, 0.716, 7.469], [1.845, 0.672, 11.885], [0.758, 3.062, 15.026], [6.137, 9.443, 5.855], [9.986, 0.779, 10.725], [0.998, 7.381, 9.874], [3.443, 0.543, 11.486], [0.182, 2.648, 12.435], [7.798, 8.664, 16.12], [5.452, 5.758, 6.978], [5.248, 8.59, 11.514], [3.242, 7.932, 6.186], [4.287, 6.706, 6.371], [4.235, 1.492, 12.497], [4.372, 2.923, 6.38], [5.309, 5.519, 8.584], [0.727, 1.67, 11.271], [10.423, 7.8, 12.051], [4.383, 1.943, 20.785], [7.809, 5.94, 19.468], [2.593, 3.4, 22.764], [4.344, 4.814, 23.25], [4.324, 5.544, 19.235], [9.58, 3.203, 20.608], [4.343, 10.061, 23.264], [6.098, 5.926, 22.97], [6.209, 8.618, 20.671], [9.592, 3.396, 22.768], [0.843, 4.811, 23.25], [2.472, 8.604, 20.61], [4.253, 2.967, 15.075], [2.593, 0.674, 22.968], [9.662, 8.493, 20.596], [4.342, 8.687, 24.735], [0.843, 0.735, 19.054], [7.839, 3.438, 24.723], [4.353, 0.643, 19.128], [6.443, 0.172, 14.884], [9.594, 2.145, 24.352], [2.593, 8.648, 22.78], [4.34, 3.442, 24.721], [0.844, 10.06, 23.264], [3.634, 8.694, 14.799], [0.852, 7.326, 20.807], [6.164, 1.908, 18.978], [0.834, 5.822, 19.362], [6.093, 9.874, 19.126], [7.845, 4.812, 23.253], [0.843, 6.246, 24.781], [7.896, 9.876, 21.045], [4.344, 1.003, 24.78], [6.09, 3.402, 22.766], [6.091, 8.649, 22.78], [0.79, 4.561, 21.11], [2.478, 4.441, 19.244], [0.844, 1.002, 24.782], [0.846, 3.44, 24.721], [9.653, 9.862, 19.056], [2.594, 7.393, 24.359], [7.92, 7.381, 20.857], [7.849, 6.246, 24.784], [9.593, 0.669, 22.972], [6.096, 0.674, 22.97], [2.896, 7.024, 19.323], [1.129, 5.544, 17.348], [7.746, 0.633, 17.173], [0.848, 9.837, 21.081], [9.595, 5.924, 22.966], [9.592, 8.645, 22.779], [4.343, 6.247, 24.779], [6.141, 3.144, 20.661], [7.842, 10.059, 23.266], [6.094, 2.15, 24.351], [2.576, 9.889, 19.06], [2.574, 3.079, 20.695], [9.519, 1.922, 18.948], [7.809, 4.592, 21.125], [2.594, 2.15, 24.349], [4.33, 9.508, 21.07], [2.592, 5.926, 22.965], [5.725, 6.954, 19.691], [2.641, 1.932, 18.983], [7.882, 0.646, 19.268], [7.844, 1.0, 24.785], [9.595, 7.392, 24.359], [0.844, 8.687, 24.735], [6.095, 7.395, 24.361], [4.372, 4.543, 21.054], [7.839, 8.686, 24.737], [7.856, 2.037, 20.85], [0.813, 2.036, 20.724], [4.451, 4.003, 13.033], [6.837, 4.33, 13.566], [2.064, 6.775, 12.075], [9.067, 0.172, 14.926], [4.247, 4.826, 17.355], [8.077, 4.321, 11.376], [9.468, 2.058, 16.57], [9.48, 5.273, 16.913], [7.818, 0.34, 12.886], [0.999, 1.136, 17.125], [2.983, 6.817, 16.598], [9.431, 4.49, 13.667], [8.095, 6.255, 15.009], [3.971, 6.337, 13.618], [9.793, 8.591, 17.242], [6.243, 4.466, 19.086], [8.047, 3.758, 15.902], [4.279, 0.55, 14.964], [9.63, 7.118, 18.989], [0.614, 0.761, 14.831], [2.264, 3.364, 16.981], [5.929, 3.169, 16.953], [4.414, 1.146, 17.169]]}, "structure_after_r2SCAN": {"cell_angstrom": [10.5, 10.5, 30.0], "elements": "O Si O O O O Si O O O Si O O O Si O O Si O Si O Si O O O Si O Si Si O Si Si O O O O Si O O O O O Si O O O O O Si Si Si Si O O O O O O O O Si O O Si Si Si O O Si O Si O O Hf O Hf Hf Hf Hf O Hf O Hf Hf O O Hf O Hf O Hf O Hf O O Hf O O O Hf O Hf O O O O O O O O O O Hf O O O O O O O O O O O Hf Hf Hf O Hf O O Hf O O O O Hf O Hf O Hf O O O O La O La O O La Na Na Na O Na O O O Na O O La O Na La La O", "tags": "010100001001101001000101011101000010001111011110110101011011111010010011112211221221121212112222111112212221122121222111122212211112121112222121111111111111111111111111", "positions_angstrom": [[2.121, 7.28, 5.215], [7.323, 9.338, 9.468], [10.264, 1.556, 7.95], [9.807, 4.613, 18.794], [2.691, 8.242, 7.704], [8.355, 8.876, 6.769], [4.831, 10.38, 6.098], [0.05, 10.174, 5.989], [5.65, 8.301, 13.038], [6.27, 8.581, 8.337], [0.687, 0.964, 6.726], [3.805, 9.198, 11.429], [1.293, 2.472, 9.994], [10.127, 7.461, 5.586], [4.742, 7.475, 14.167], [0.096, 8.623, 8.002], [5.405, 4.219, 6.364], [4.72, 5.754, 10.099], [1.073, 3.748, 7.554], [0.381, 2.865, 8.709], [3.674, 9.359, 5.52], [8.596, 1.549, 9.926], [3.021, 3.514, 5.692], [9.168, 5.972, 10.189], [0.8, 4.905, 5.231], [7.367, 7.131, 15.723], [7.792, 6.483, 17.122], [7.88, 10.345, 15.429], [0.868, 6.426, 5.798], [5.414, 4.55, 10.925], [1.425, 3.586, 5.979], [3.498, 0.993, 8.321], [4.831, 1.484, 5.624], [4.603, 10.494, 7.691], [7.855, 0.352, 9.051], [6.742, 6.724, 6.607], [9.913, 8.779, 6.539], [4.023, 2.496, 7.923], [3.542, 0.816, 9.886], [1.568, 4.724, 12.852], [6.404, 9.55, 10.819], [7.57, 2.124, 10.994], [6.857, 8.356, 6.851], [3.155, 5.862, 10.347], [5.774, 7.071, 15.366], [9.326, 3.052, 9.407], [5.419, 7.158, 10.643], [1.055, 6.288, 7.417], [0.418, 3.768, 13.449], [8.053, 4.613, 14.252], [1.317, 7.613, 8.307], [9.754, 7.415, 10.523], [0.813, 2.128, 5.576], [8.636, 8.491, 9.916], [2.126, 0.716, 7.469], [1.723, 0.308, 11.605], [0.643, 3.357, 14.965], [6.137, 9.443, 5.855], [9.84, 0.814, 10.711], [0.908, 7.423, 9.864], [3.35, 0.295, 11.398], [0.462, 2.373, 12.545], [7.878, 8.676, 15.671], [5.452, 5.758, 6.978], [5.326, 8.525, 11.473], [3.242, 7.932, 6.186], [4.287, 6.706, 6.371], [4.03, 1.21, 12.503], [4.372, 2.923, 6.38], [5.309, 5.519, 8.584], [0.705, 1.506, 11.219], [10.265, 7.644, 12.019], [4.659, 1.934, 20.517], [8.101, 5.925, 19.123], [2.886, 3.389, 22.425], [4.637, 4.803, 22.911], [4.631, 5.514, 18.88], [9.866, 3.184, 20.264], [4.636, 10.051, 22.924], [6.391, 5.915, 22.63], [6.511, 8.565, 20.339], [9.885, 3.386, 22.429], [1.136, 4.801, 22.911], [2.751, 8.59, 20.286], [4.17, 2.825, 14.946], [2.886, 0.663, 22.628], [9.948, 8.491, 20.276], [4.635, 8.677, 24.396], [1.134, 0.721, 18.683], [8.133, 3.428, 24.383], [4.638, 0.572, 18.923], [6.516, 0.303, 14.657], [9.887, 2.135, 24.012], [2.886, 8.637, 22.441], [4.633, 3.431, 24.381], [1.138, 10.049, 22.924], [3.609, 8.47, 14.745], [1.148, 7.32, 20.492], [6.418, 1.85, 18.718], [1.092, 5.824, 19.069], [6.408, 9.82, 18.815], [8.139, 4.801, 22.914], [1.136, 6.235, 24.441], [8.19, 9.85, 20.717], [4.637, 0.992, 24.441], [6.384, 3.391, 22.427], [6.384, 8.639, 22.441], [1.059, 4.543, 20.783], [2.75, 4.451, 18.931], [1.137, 0.991, 24.442], [1.139, 3.43, 24.381], [9.943, 9.836, 18.711], [2.887, 7.382, 24.02], [8.206, 7.356, 20.535], [8.142, 6.235, 24.444], [9.886, 0.658, 22.633], [6.389, 0.664, 22.63], [3.239, 7.028, 19.026], [1.397, 5.677, 17.072], [7.974, 0.59, 16.873], [1.138, 9.829, 20.746], [9.888, 5.913, 22.626], [9.885, 8.635, 22.439], [4.637, 6.236, 24.44], [6.435, 3.139, 20.337], [8.135, 10.049, 22.926], [6.387, 2.139, 24.011], [2.829, 9.838, 18.702], [2.859, 3.063, 20.361], [9.791, 1.901, 18.605], [8.106, 4.58, 20.778], [2.888, 2.14, 24.01], [4.617, 9.524, 20.704], [2.885, 5.916, 22.625], [6.049, 6.916, 19.321], [2.956, 1.903, 18.664], [8.17, 0.614, 18.966], [8.137, 0.99, 24.446], [9.888, 7.382, 24.02], [1.137, 8.677, 24.396], [6.388, 7.384, 24.022], [4.679, 4.54, 20.706], [8.132, 8.675, 24.397], [8.152, 2.018, 20.532], [1.096, 2.024, 20.357], [4.3, 3.848, 12.972], [6.759, 4.308, 13.34], [1.96, 6.876, 12.072], [9.142, 0.226, 14.539], [4.528, 4.731, 17.046], [7.764, 4.443, 11.08], [9.636, 2.067, 16.299], [9.812, 5.132, 16.477], [7.764, 0.497, 12.68], [1.284, 1.127, 16.752], [3.013, 7.267, 16.683], [9.364, 4.336, 13.227], [8.168, 6.218, 14.6], [4.035, 6.215, 13.438], [9.781, 8.478, 16.95], [6.554, 4.425, 18.724], [8.144, 3.737, 15.583], [4.29, 0.331, 14.899], [9.903, 7.104, 18.718], [0.675, 0.886, 14.526], [2.463, 3.468, 16.694], [6.126, 2.995, 16.661], [4.738, 0.949, 16.955]]}, "run_times": ["melt and quench of 2 cells with the learned potential PET-MAD, 64 runs (168 atoms): 3,001 to 10,819 s each on 4 vCPUs (AMD EPYC, Intel Xeon).", "r²SCAN relaxation, 126 runs (168 atoms): 140 to 1,086 s each on 16 vCPUs (AMD EPYC, Intel Xeon).", "HSE06 single point, 4 runs (168 atoms): 629 to 934 s each on 16 vCPUs (AMD EPYC, Intel Xeon)."]}